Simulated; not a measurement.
{"formula": "SrNi2P2", "space_group": "I4/mmm", "property": "dilute substitutional solute", "of": {"solute": "Cu"}, "method": {"name": "r²SCAN supercell, relaxed in a fixed cell and corrected for its strain", "program": "dft", "known_error": "In pure non-magnetic metals, plain r²SCAN missed 22 measured heats of solution by 0.13 eV on average and up to 0.5, 32 changes of volume by 0.6 Å³ and up to 3.8, with transition metals' the worst, and 18 bindings with a vacancy by 0.07 eV and up to 0.2, and all three heats at saturation were 0.3 to 0.7 eV too high; no compound was checked."}, "notes": ["One atom of Cu took the place of one of Ni or P or Sr in a supercell of 60 atoms that repeats every 11.0 Å, and the atoms were relaxed in the fixed cell. Each of three unlike sites was calculated."], "caution": "Some of these results are doubtful; see the notes after them.", "structure": {"cell": {"a": 3.888, "c": 11.101}, "sites": [["Sr", "2a", 0, 0, 0], ["Ni", "4d", 0, 0.5, 0.25], ["P", "4e", 0, 0, 0.3485]], "relaxed_in": "r²SCAN", "starting_structure": "a calculated one from the Materials Cloud three-dimensional crystals database, as copied in the data set Massive Atomic Diversity"}, "values": {"replaces": "Ni", "heat_of_solution_from_its_element_eV": -0.02, "chemical_potential_of_the_replaced_atom_for_that_heat_from_its_element_eV": -0.71, "heat_of_solution_at_saturation_eV": 0.31, "change_of_volume_Å3_per_solute_atom": 1.8}, "ground_state": {"method": "r²SCAN", "program": "dft", "energy_above_hull_meV_per_atom": 0, "magnetic_order": "none"}, "notes_on_the_results": {"notes": ["Its heat of solution on Ni is −0.02 eV, counted from fcc Cu (space group Fm-3m). That is for the growth of the host that favours the solute most, with a chemical potential, counted from the element at 0 K, of −0.71 eV for Ni, in equilibrium with solid Sr₃P₄ from the Materials Project and solid SrNi₉P₅ from the Materials Project. The heat would be 1.31 eV on P and 1.87 eV on Sr, in the growth that favours each. So those differences needn't be site preferences. The Cu prefers the site of Ni to that of P by 1.49 eV where the host is grown poorest in Ni or Sr, and the site of Ni to that of P by 1.27 eV where it is poorest in P. At saturation the heat on Ni is 0.31 eV, with chemical potentials, counted from the elements at 0 K, of −0.33 eV for Cu and −0.71 eV for Ni, in equilibrium with solid Sr₃P₄ from the Materials Project, solid SrCuP from the Materials Project and solid SrNi₉P₅ from the Materials Project. The higher the heat at saturation, the less dissolves.", "With the Cu on Ni, relaxing moves the nearest atoms: 4 P by 0.08 Å outwards. The Cu stays on the site, and as nearest neighbours has 4 P at 2.31 Å and 4 Ni at 2.74 Å. By the cell's stress and the host's bulk modulus, each atom of Cu would swell the crystal by 1.8 Å³, or 11% of a mean atom's volume. The Cu has next to no moment.", "On P the Cu would change the volume by −3.4 Å³, ends 0.57 Å off the site, and has 1 P at 2.42 Å and 4 Ni at 2.52 Å. On Sr it would change the volume by −2.3 Å³, ends 1.34 Å off the site, and has 2 P at 2.25 Å.", "No site between the atoms was calculated. Each cell was relaxed again after the Cu had been pushed 0.3 Å off its place, so that no symmetry could hold it. That lowered the cell's energy by 0.71 eV for the lone Cu on Sr, and the results above are for that form. A lower form may still have been missed. Zero-point motion and the entropy of vibrations are left out."]}, "run_times": {"this_property": ["Choice of a supercell: 3 s on 16 vCPUs (AMD EPYC).", "r²SCAN single point, 3 runs (5 atoms, 1,728 k-points): 13 to 14 s each on 4 vCPUs (AMD EPYC), summing to 41 s.", "r²SCAN single point, 8 runs (60 atoms): from 32 s (16 k-points, spin-polarised) to 4.3 min (144 k-points) on 16 vCPUs (AMD EPYC), summing to 13 min.", "r²SCAN relaxation in a fixed cell, 10 runs (60 atoms, 16 k-points): from 24 s (4 steps) to 1.8 min (11 steps) on 16 vCPUs (AMD EPYC), summing to 8.0 min.", "Together these used 5.7 vCPU-hours.", "Its runs, timed or not, include those on the perfect crystal, but not any shared ones behind its elements' energies and its competing phases."]}}